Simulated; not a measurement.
{"formula": "KAg2InF6", "space_group": "P2_1/c", "property": "refractive index and optical absorption", "method": {"name": "r²SCAN by independent particles, moved to HSE06's gap, without excitons, local fields, phonons or spin–orbit coupling", "program": "dft", "known_error": "In our tests on 54 crystals with direct gaps over 1.2 eV, it missed the refractive index measured below the gap by 3% on average, while Abbe numbers were about a quarter too high, and absorption near the edge was often only half the measured."}, "notes": ["The onsets share the error of HSE06's gap. In our tests on 80 compounds of Cu or Ag, HSE06 missed the measured gap by 0.35 eV on average, and was usually too narrow.", "The remaining notes are on the crystal's structure and ground state.", "r²SCAN puts Cu's and Ag's filled d levels too high, so such a compound's gap is typically 1 to 2 eV too narrow, and can close."], "caution": "Some of these results are doubtful; see the notes after them.", "values": {"refractive_index_at_long_wavelengths": 1.55, "electronic_permittivity": 2.4, "refractive_index_at_589_nm": 1.56, "refractive_index_at_589_nm_by_polarisation": {"nearly perpendicular to the ab plane": 1.56, "along b": 1.57, "at 5° from a": 1.57}, "birefringence_at_long_wavelengths": 0.01, "birefringence_at_589_nm": 0.011, "abbe_number": 52, "onset_of_direct_absorption_at_1_per_μm_eV": 4.36, "onset_above_band_gap_eV": 0.7, "onset_of_direct_absorption_at_10_per_μm_eV": 6.79, "direct_absorption_at_589_nm_per_μm": 0, "efficiency_of_an_ideal_solar_cell_0.5_μm_thick_by_direct_absorption_percent": 0.0}, "structure": {"cell": {"a": 5.958, "b": 6.313, "c": 10.245, "beta": 123.95}, "sites": [["K", "2a", 0, 0, 0], ["Ag", "4e", 0.22, 0.0477, 0.7349], ["In", "2d", 0.5, 0, 0.5], ["F", "4e", 0.1654, 0.1562, 0.4628], ["F", "4e", 0.2459, 0.7365, 0.3938], ["F", "4e", 0.4125, 0.11, 0.2834]], "relaxed_in": "r²SCAN", "starting_structure": "a calculated one from the Alexandria database"}, "ground_state": {"method": "r²SCAN", "program": "dft", "energy_above_hull_meV_per_atom": 22, "magnetic_order": "none"}, "notes_on_the_results": {"notes": ["Every transition is moved up by 1.50 eV, which makes the least direct gap 3.74 eV, as in HSE06. The band gap in HSE06 is 3.66 eV, and without phonons nothing is absorbed between the two.", "The transition across r²SCAN's least direct gap, at Γ, is weak: its Kane energy 2|p|²/m is 0.01 eV, as a mean over polarisations. That is summed over the 2 transitions within about 0.03 eV of the lowest. The first transition at that point whose mean Kane energy is 1 eV or more lies 2.80 eV higher.", "Direct absorption that is under 1 per μm, but can still matter in a thick piece, begins at the least direct gap of 3.74 eV.", "Some polarisation reaches 1 per μm at 4.25 eV, and at 4.52 eV all of them do, a spread of 0.28 eV. The first polarisation lies along b and the last perpendicular to the ab plane, 90° apart.", "Up to 11 eV, the mean ε₂, smoothed by 0.1 eV, has a peak of 2.0 at 10.4 eV.", "Spin–orbit coupling, which is left out, narrows the band gap by 0.08 eV, and may move the onsets by as much."]}, "run_times": {"this_property": ["HSE06 single point with band energies (20 atoms, 36 k-points, bands at 7 k-points): 43 s on 16 vCPUs (Intel Xeon).", "r²SCAN single point with independent-particle optics (20 atoms, 60 k-points, 168 bands, k·p interpolation between the k-points): 47 s on 4 vCPUs (AMD EPYC).", "r²SCAN single point with independent-particle optics (20 atoms, 60 k-points, 1 k-point for the optics, 30 empty bands): 17 s on 4 vCPUs (AMD EPYC).", "Together these used 16 vCPU-minutes."]}}